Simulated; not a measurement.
{"formula": "SrCaSn", "space_group": "Pnma", "property": "point defect", "of": {"defect": "interstitial Sr"}, "method": {"name": "r²SCAN supercell at one k-point, searched from several starting structures in PBEsol, corrected for its size, and set against HSE06's band edges", "program": "VASP 6.6.1, with our DFT code for the band edges and the permittivity, and pydefect 0.10.1 for the correction"}, "notes": ["Charges from +2 to 0 were calculated, in a supercell of 48 atoms whose images lie 12.8 Å apart. There, at one mean-value k-point, away from Γ, VASP relaxed nine defect structures with PBEsol, and then, with r²SCAN, the best at each charge that the defect held. A relaxation stops, often at its first step in the second functional, once it is predicted to gain under 4 meV more in the first or 8 meV in the second, and that gain is counted. One that runs out of steps may have up to 50 meV left. The size correction (after Kumagai and Oba) uses a static permittivity of 22 to 23 by axis.", "Only its likeliest places were calculated, so a lower one may have been missed. Only the nearest neighbours are listed, so longer bonds may be left out."], "values": {"host_band_gap_eV": 0.67, "stable_charges": [2, 1, 0], "further_charges_may_be_stable": true, "transition_levels": [{"charges": "+2/+1", "above_valence_band_eV": 0.64, "below_conduction_band_eV": 0.03, "kind": "shallow donor"}, {"charges": "+1/0", "above_valence_band_eV": 0.66, "below_conduction_band_eV": 0.01, "kind": "shallow donor"}], "formation_energy_with_fermi_level_at_valence_band_top_eV": {"+2": 1.33, "+1": 1.98, "0": 2.64}, "formation_energy_with_fermi_level_in_mid_gap_eV": 2.01, "growth_for_these_energies": {"favours_the_defect": "most", "chemical_potentials_from_elements_at_0_K_eV": {"Sr": 0.0}, "in_equilibrium_with": ["elemental Sr"]}, "opposite_growth": {"chemical_potentials_from_elements_at_0_K_eV": {"Sr": -0.93}, "in_equilibrium_with": ["solid CaSn from the Materials Project"], "adds_to_formation_energy_eV": 0.92}}, "structure": {"cell": {"a": 8.455, "b": 5.17, "c": 9.609}, "sites": [["Sr", "4c", 0.0211, 0.25, 0.1821], ["Ca", "4c", 0.1488, 0.25, 0.5714], ["Sn", "4c", 0.2652, 0.25, 0.8916]], "relaxed_in": "r²SCAN", "starting_structure": "a measured one from the Crystallography Open Database"}, "ground_state": {"method": "r²SCAN", "program": "our DFT code", "energy_above_hull_meV_per_atom": 0, "magnetic_order": "none"}, "notes_on_the_results": {"notes": ["Aligned by the mean electrostatic potential, HSE06's valence-band top lies 0.08 eV below r²SCAN's, and its conduction-band bottom 0.01 eV below r²SCAN's, whose gap is 0.59 eV with the supercell's settings. These values leave out spin–orbit coupling, which narrows the ground state's gap by 0.04 eV. Unless it is said below, a deep level stays put while those edges move, so its depth changes by that edge's shift.", "The level (+2/+1) is shallow: no deeper state of its electron was found by a search that began in PBEsol, and a hydrogen-like model with a calculated band mass of 0.27 free-electron masses binds it by roughly 0.028 eV. The level (+1/0) is shallow: no deeper state of its electron was found by a search that began in PBEsol, and a hydrogen-like model with a calculated band mass of 0.27 free-electron masses binds it by under 0.01 eV.", "At a charge of +2, it has 4 Sn at 3.26 to 3.39 Å, 3 Ca at 3.85 to 3.95 Å and 3 Sr at 3.91 to 3.94 Å, and one Ca atom has moved 3.9 Å away from it.", "No run was made at a negative charge, since the search stops where PBEsol shows no level of the defect's own for more electrons, so such a state isn't ruled out. At a charge of +2, two of the structures began with this Sr exchanged with a nearby Ca. Low-lying results were relaxed at neighbouring charges too. The promising ones were relaxed with r²SCAN too, and were to count only where they lay over 0.05 eV below the best other structure. In VASP's runs with r²SCAN, those led to a lower structure than the rest of the search did, by 0.21 eV at +2. At +2 this Sr has taken the place of one Ca, and lies 0.09 Å from that site. So the defect is there really Sr on Ca's site, with an interstitial Ca 3.85 Å away. At +2 that Ca has 1 Ca at 2.92 Å, 4 Sn at 3.03 to 3.30 Å and 3 Sr at 3.17 to 3.30 Å. No barrier between the forms was calculated, so a higher one may persist, with other levels. With a shallow or a trapped carrier, the defect keeps the form that it has at the charge which binds that carrier. The distortions that might trap a carrier at +2 were sought only on the Sr and the atoms nearest it, which needn't include the displaced Ca. Once this Sr has the site of one Ca, and that atom lies about 4.2 Å away or more, the two are taken as separate defects, and aren't counted here. Those may together cost less.", "Where this defect's charge is +2, an atom has left its site, or a carrier lies some way off, so the defect has no clear centre. The size correction's point charge is then put at whichever of several places, among the defect's parts, makes the correction largest. One point charge describes so extended a defect only roughly, so that energy and its levels are less sure.", "The remaining notes are on the crystal's structure and ground state.", "At its size, the gap in r²SCAN is typically 20 to 40% too narrow, by our tests, and can be under half the real one."], "on_the_method": {"known_error": "This sort of defect wasn't checked systematically, but donors' levels deeper than 0.1 eV were 0.4 eV from measured ones on average, and anion vacancies' 0.6 eV; formation energies were 0.5 eV off for Schottky and Frenkel pairs, nearly all in halides, and a like calculation of neutral oxygen vacancies was 0.8 eV off."}}, "run_times": {"this_property": ["Our DFT code, r²SCAN single point, 2 runs (12 atoms): 11 s (24 k-points) and 19 s (90 k-points) on 4 vCPUs (AMD EPYC).", "Our DFT code, HSE06 single point with band energies (12 atoms, 54 k-points, bands at 4 k-points): 2.5 min on 32 vCPUs (AMD EPYC).", "Our DFT code, r²SCAN single point with band energies (12 atoms, 54 k-points, bands at 4 k-points): 13 s on 4 vCPUs (AMD EPYC).", "Our DFT code, r²SCAN DFPT Γ-point phonons, permittivity and Born charges with their ground state (12 atoms, 90 k-points, further k-points of its own for the field's response): 2.3 min on 16 vCPUs (AMD EPYC).", "pydefect, finite-size charge corrections, 9 runs: 2 to 3 s each on 4 vCPUs, summing to 21 s.", "Its runs, timed or not, include those on the perfect crystal, and any on an element, but not those behind its hull of competing phases."]}}